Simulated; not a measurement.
{"formula": "CuAuS", "space_group": "Cmcm", "property": "dielectric response", "method": {"name": "r²SCAN perturbation theory, at 0 K", "program": "dft", "known_error": "In our tests against measurements, in r²SCAN, electronic permittivities over 5, in transition metals' compounds, were typically 16% too high (12 crystals), and static ones under 20 in those compounds were 13% off (10, mostly measured at room temperature)."}, "notes": ["In our tests on crystals that have gaps under 1.5 eV and no Pb or Bi, the electronic permittivity was up to 40% off.", "Our six compounds of Cu had electronic permittivities 15 to 38% too high.", "The indices and the reflectance, at normal incidence, hold well below the gap and above the vibrations, and the polarisability is by Clausius and Mossotti's relation. A single permittivity is a mean over directions, and the single index and the reflectance follow from the mean electronic permittivity. The principal indices are listed lowest first, and the birefringence is their spread.", "Tensors have x along a and y in the plane of a and b, and a Born tensor is that of the atom at its site's listed position, with a row for each direction of the field.", "The listed frequencies are harmonic, at Γ and transverse, with each degenerate set given once. Stability away from Γ wasn't calculated.", "The values leave out spin–orbit coupling.", "The remaining notes are on the crystal's structure and ground state.", "r²SCAN puts Cu's and Ag's filled d levels too high, so such a compound's gap is typically 0.6 to 1.1 eV too narrow, and can close."], "caution": "Some of these results are doubtful; see the notes after them.", "values": {"static_permittivity": 12.7, "electronic_permittivity": 10.0, "ionic_permittivity": 2.67, "refractive_index": 3.16, "principal_refractive_indices": [2.605, 3.279, 3.532], "birefringence": 0.927, "reflectance_below_the_gap": 0.27, "electronic_polarisability_Å3_per_formula_unit": 11.1, "static_permittivity_tensor": [[6.95, 0, 0], [0, 14.8, 0], [0, 0, 16.2]], "electronic_permittivity_tensor": [[6.79, 0, 0], [0, 12.5, 0], [0, 0, 10.7]], "born_charges_e": [{"site": "Cu", "mean": 1.06, "tensor": [[0.46, 0, 0], [0, 1.5, 0], [0, 0, 1.21]]}, {"site": "Au", "mean": 0.21, "tensor": [[-0.3, 0, 0], [0, 0.3, -1.02], [0, -0.87, 0.62]]}, {"site": "S", "mean": -1.26, "tensor": [[-0.16, 0, 0], [0, -1.8, 0], [0, 0, -1.83]]}], "infrared_active_frequencies_cm-1": [61, 95, 104, 109, 137, 324, 327, 395], "permittivity_that_each_adds": [1.3, 0.05, 0.27, 0.05, 0.47, 0.27, 0.26, 0.0], "other_optical_frequencies_cm-1": [29, 58, 93, 121, 317, 337, 383], "highest_polar_longitudinal_frequency_cm-1": 395}, "structure": {"cell": {"a": 4.121, "b": 8.576, "c": 6.991}, "sites": [["Cu", "4c", 0, 0.2377, 0.25], ["Au", "4a", 0, 0, 0], ["S", "4c", 0, 0.8218, 0.25]], "relaxed_in": "r²SCAN", "starting_structure": "a calculated one from the Alexandria database"}, "ground_state": {"method": "r²SCAN", "program": "dft", "energy_above_hull_meV_per_atom": 40, "magnetic_order": "none"}, "notes_on_the_results": {"notes": ["The k-mesh may be coarse for the vibrations. It wasn't refined further, since a small error in their forces would change the static permittivity by under 4%.", "The least direct gap is only 1.03 eV in r²SCAN, whose gaps are usually too narrow, so the electronic permittivity and the figures that grow with it may be too large. In our tests r²SCAN's ε∞ was 7% above measurement in GaAs, but 29% in Cu₂O, whose band edge has d states.", "Of the 2.67 that the ions add to the mean permittivity, 1.30 comes from the vibration at 61 cm⁻¹ (kinetic energy 52% Au and 39% Cu), 0.47 from that at 137 cm⁻¹ (75% Cu and 25% Au) and 0.27 from that at 324 cm⁻¹ (82% S and 17% Au). The polar vibrations' mean frequency, weighted by what each adds and taken over inverse squares, is 81 cm⁻¹.", "The lowest optical vibration's kinetic energy is 68% Cu and 32% S, and the highest one's 72% S and 28% Cu.", "The structure's symmetry forbids piezoelectricity."]}, "run_times": {"this_property": ["r²SCAN DFPT Γ-point phonons, permittivity and Born charges with their ground state (6 atoms, 192 k-points, 756-point k-mesh for the density and further k-points of its own for the field's response): 52 s on 16 vCPUs (AMD EPYC)."]}}